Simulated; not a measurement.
{"formula": "Cs2Mn3Se4", "space_group": "Ibam", "property": "Bader charges", "method": {"name": "r²SCAN+rVV10, with Bader's analysis of the density", "program": "our DFT code", "known_error": "In our tests on over 100 crystals, our DFT code's and VASP's mean charges of an element differed by 0.01 e in the median, and by about 0.3 e at most, in perchlorates, where our DFT code's match a calculation with all the electrons."}, "notes": ["A Bader charge is not an oxidation state: in a salt it's usually smaller, and in an alloy it also counts how the atoms share the space.", "Our own script averages the atoms' charges, and gives any maximum of the density on a bond between two like atoms of a non-metal or metalloid to those atoms.", "The remaining notes are on the crystal's structure and ground state.", "Without a U, the gap in r²SCAN+rVV10 of a compound with moments on an open d shell can be several times too narrow.", "r²SCAN+rVV10 can choose the wrong magnetic order, or give one to a crystal that really has none."], "values": {"mean_charges_e": {"Cs": 0.79, "Mn": 1.04, "Se": -1.18}, "mean_basin_volumes_Å3": {"Cs": 36.0, "Mn": 14.6, "Se": 36.1}}, "structure": {"cell": {"a": 6.028, "b": 11.869, "c": 14.532}, "sites": [["Cs", "8j", 0.2339, 0.3793, 0], ["Mn", "4a", 0, 0, 0.25], ["Mn", "8g", 0, 0.2599, 0.25], ["Se", "16k", 0.2301, 0.1312, 0.1508]], "relaxed_in": "r²SCAN+rVV10", "starting_structure": "a calculated one from the Materials Project"}, "ground_state": {"method": "r²SCAN+rVV10", "program": "our DFT code", "energy_above_hull_meV_per_atom": 0, "magnetic_order": "antiferromagnetic"}, "run_times": {"this_property": ["Our DFT code, r²SCAN+rVV10 single point with Bader charges (18 atoms, 80 k-points, spin-polarised): 84 s on 16 vCPUs (AMD EPYC)."]}}